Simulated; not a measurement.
{"formula": "YFe3(BO3)4", "space_group": "P3_121", "property": "band gap and magnetic moments under pressure", "method": {"name": "r²SCAN+U (U = 2.5 eV on Fe), from cells of slightly less and more volume with the shape and atoms relaxed, at 0 K", "program": "dft", "known_error": "In our tests of r²SCAN on nine mostly stiff crystals without moments, the gap's dE/d ln V was on average 1.0 eV from the measured one and its dE/dP 7 meV per GPa, though a soft crystal's error per GPa can be many times that, and those tests say nothing of a magnet's slopes."}, "notes": ["The remaining notes are on the crystal's structure and ground state.", "In our tests on oxides, the gap in r²SCAN with a U missed measured ones by 0.5 eV on average, and was about as often too wide as too narrow.", "r²SCAN+U can choose the wrong magnetic order, or give one to a crystal that really has none."], "structure": {"cell": {"a": 9.53, "c": 7.573}, "sites": [["Y", "3a", 0.3358, 0, "1/3"], ["Fe", "3a", 0.8834, 0, "1/3"], ["Fe", "6c", 0.2105, 0.6631, 0.9868], ["B", "3b", 0.3317, 0, "5/6"], ["B", "3b", 0.7787, 0, "5/6"], ["B", "6c", 0.1274, 0.6778, 0.4827], ["O", "3b", 0.1877, 0, "5/6"], ["O", "3b", 0.9224, 0, "5/6"], ["O", "6c", 0.0051, 0.5311, 0.853], ["O", "6c", 0.1232, 0.8177, 0.5108], ["O", "6c", 0.1452, 0.4747, 0.1561], ["O", "6c", 0.1473, 0.7856, 0.147], ["O", "6c", 0.2797, 0.6991, 0.4541]], "relaxed_in": "r²SCAN+U (U = 2.5 eV on Fe)", "starting_structure": "a calculated one from the Alexandria database"}, "values": {"gap_slope_with_pressure_meV_per_GPa": 13.3, "gap_slope_with_log_volume_eV": -2.11, "least_direct_gap_slope_with_log_volume_eV": -2.11, "log_moment_slope_with_log_volume": 0.03, "hydrostatic_bulk_modulus_GPa": 158}, "ground_state": {"method": "r²SCAN+U", "program": "dft", "energy_above_hull_meV_per_atom": 15, "band_gap_eV": 2.69, "magnetic_order": "antiferromagnetic"}, "notes_on_the_results": {"notes": ["With 2% less and more volume (steps of 0.02 in ln V), and the shape and atoms relaxed, in the same magnetic order, the pressure changes by +3.31 and −3.03 GPa, which is a bulk modulus of 158 GPa. Each 1% of volume changes a by 0.23% and c by 0.54%.", "The r²SCAN+U gap changes by +39 meV when squeezed and by −46 meV when stretched, so dE/d ln V is −2.11 eV and dE/dP is 13.3 meV per GPa.", "The gap stays direct, so the least direct gap has nearly the same slope.", "The integral of the spin density's size, which is 0.71 μB per atom, changes by −0.06% when squeezed and by +0.05% when stretched, so d ln m/d ln V is 0.03."]}, "run_times": {"this_property": ["r²SCAN+U relaxation in a fixed cell, 5 runs (120 atoms, 36 k-points, spin-polarised): from 1.7 min to 6.0 min (both of those: 5 steps) on 16 vCPUs, summing to 14 min.", "r²SCAN+U single point with band energies, 3 runs (120 atoms, 36 k-points, bands at 13 k-points, spin-polarised): 79 s to 1.7 min each on 16 vCPUs (AMD EPYC), summing to 4.6 min.", "Together these used 5.0 vCPU-hours."]}}